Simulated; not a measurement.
{"formula": "Ru2OBr8", "space_group": "C2/m", "property": "magnetic ground state among collinear orders", "method": {"name": "r²SCAN+rVV10", "program": "dft", "known_error": "On insulators without a U in our tests, it told rightly whether a magnet has a net moment or is an antiferromagnet in 124 of 135, missed measured ordered moments by 0.4 μB on average, and gave an order to 9 of 22 that really have none. Its competing phases and elements may have used any of our builds. Put on one zero, their energies agreed within 0.13 meV per atom in nine of ten, but about one magnetic run in fifty ended in another state."}, "caution": "Some of these results are doubtful; see the notes after them.", "values": {"magnetic_order": "none", "kind_of_order_is_decided_in_this_method": true, "net_moment_μB_per_formula_unit": 0.0}, "structure": {"cell": {"a": 16.621, "b": 9.775, "c": 3.738, "beta": 101.8}, "sites": [["Ru", "4i", 0.1099, 0, 0.0821], ["O", "2a", 0, 0, 0], ["Br", "4i", 0.259, 0, 0.2338], ["Br", "4i", 0.4306, 0, 0.0128], ["Br", "8j", 0.1149, 0.1752, 0.5876]], "relaxed_in": "r²SCAN+rVV10", "starting_structure": "a calculated one from the Alexandria database"}, "ground_state": {"method": "r²SCAN+rVV10", "program": "dft", "energy_above_hull_meV_per_atom": 34}, "notes_on_the_results": {"notes": ["No moments survive from a start with parallel spins.", "In r²SCAN+rVV10, a gap as narrow as this crystal's is often half the real one, or less."]}}